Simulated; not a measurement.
{"formula": "Mg8PtSi2", "space_group": "C2/m", "property": "orbital make-up of the electronic states", "method": {"name": "r²SCAN, with Löwdin's projections of the states", "program": "our DFT code", "known_error": "In our tests on 61 crystals, our DFT code and VASP agreed within 0.05 eV on a centre and 1 point on a share nine times in ten, but another choice of orbitals often changes a share by 10 to 60% of itself, and typically moves a centre by 0.1 eV, or by 0.3 for an early metal's d and 0.7 for a metal's p."}, "notes": ["Our DFT code projects the states on free atoms' orbitals, made orthogonal by Löwdin's method, and our own script averages over energy, so counts and shares are approximate.", "A shell's centre is the mean energy of the middle 80% of its filled states, over all its element's atoms, and its marks are the means around their 10% and 90% points. Its count includes its share of the bonds, so a formally empty shell has one too.", "Energies are from the Fermi level, and states are counted down to −12 eV, or −17 for Si 3p. A shell may have gaps between its marks, so its centre is a mean and needn't be a level. Weight in a distant band can pull a mark far out, and the centre too.", "Densities of states are of both spins, and are converged to about 5%, except beside narrow peaks and in dips. Those at the Fermi level are averaged over about 0.1 eV, so beside a steep edge they take in its tail.", "These states are calculated without spin–orbit coupling, which would split Pt 5d."], "caution": "Some of these results are doubtful; see the notes after them.", "structure": {"cell": {"a": 15.771, "b": 4.428, "c": 6.605, "beta": 113.05}, "sites": [["Mg", "4i", 0.0922, 0, 0.4391], ["Mg", "4i", 0.1628, 0, 0.9425], ["Mg", "4i", 0.3109, 0, 0.718], ["Mg", "4i", 0.4726, 0, 0.1986], ["Pt", "2a", 0, 0, 0], ["Si", "4i", 0.321, 0, 0.3172]], "relaxed_in": "r²SCAN", "starting_structure": "a calculated one from the Alexandria database"}, "values": {"filled_shells": {"Pt 5d": {"electrons_per_atom": 9.5, "centre_eV": -3.65, "lower_mark_eV": -4.3, "upper_mark_eV": -2.7}, "Si 3p": {"electrons_per_atom": 4.4, "centre_eV": -2.97, "lower_mark_eV": -5.2, "upper_mark_eV": -1.0}}, "states_at_the_fermi_level_per_eV_per_atom": 0.21, "mean_states_per_eV_per_atom_in_ranges_from_the_fermi_level": {"−1.5 to 0 eV": 0.27, "−0.3 to 0 eV": 0.2, "0 to 0.3 eV": 0.24, "0 to 1.5 eV": 0.35}, "shares_at_the_fermi_level_percent": {"Si 3p": 15, "Pt 5d": 5, "the rest": 80}, "states_at_the_fermi_level_per_eV_per_atom_of_its_element": {"Pt 5d": 0.12, "Si 3p": 0.17}}, "ground_state": {"method": "r²SCAN", "program": "our DFT code", "energy_above_hull_meV_per_atom": 89, "magnetic_order": "none"}, "notes_on_the_results": {"notes": ["Within 1.5 eV of the Fermi level the density of states, per eV and atom and averaged over about 0.1 eV, is highest (0.46) at +1.00 eV. Within 1.5 eV of the Fermi level it is lowest (0.19) at −0.25 eV.", "The rest of the states lies in shells that aren't named, such as most elements' outer s, or in no orbital, as between the atoms. At the Fermi level it is so large that the named shells are a poor description. Most metals' empty p shells aren't projected on, so their neighbours' counts and shares take in part of that weight."]}, "run_times": {"this_property": ["Our DFT code, r²SCAN single point with density of states (11 atoms, 486 k-points, 2,816-point k-mesh for the density of states): 51 s on 16 vCPUs (AMD EPYC)."]}}